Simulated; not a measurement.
{"fragment": "I", "formula": "I", "covered_by": "O*, 16 in the cell, or 12.9 a nm²", "face": "tetragonal WSi₂(112)", "about": "Part of a network of reactions for the thermal atomic layer deposition of WSi2 on itself. The slab was cut from the crystal at rev-vdW-DF2's lattice (a = 3.226, c = 7.858 Å), and is 8.4 Å thick, with its lowest 57% of atoms held and Si outermost. In rev-vdW-DF2 it had the lowest surface energy of 19 endings of 9 low-index faces that aren't polar, each in its smallest cell, at chemical potentials midway between those of the film's equilibria with its two neighbouring solids. In rev-vdW-DF2's tests of this slab with Cl, CO and an adatom, a finer k-mesh than the energies' moved an energy of adsorption by up to 0.005 eV (0.3%), a wider cell (where the site was the same) by 0.04 eV (2.4%), and more held layers by 0.09 eV (5.5%), where the percentages are of those energies' mean size. Its outer atoms shift off their symmetric places, in patterns that lie within 0.02 eV a cell of one another. The film is taken to be this form of the crystal, though it may grow in another, or be amorphous.", "method": "Plane-wave PAW DFT in our DFT code. rev-vdW-DF2 made the structures and vibrations, from starts that learned potentials proposed, and r²SCAN+rVV10, optB88-vdW and RPBE are single points on those structures. optB88-vdW is close kin to rev-vdW-DF2, so their agreement shows little. RPBE has no dispersion, so it binds large fragments too weakly, to the slab and to each other. A star marks what is adsorbed. Energies are electronic, with no zero-point energy unless they say so. PET-MAD ran with D3 dispersion. The slab is W24Si60, with its lowest 48 atoms held, in a cell of 1.24 nm² by 25 Å, with a dipole correction. Its k-mesh is 2×2 shifted for structures and 3×3 for energies, which are extrapolated from a Gaussian smearing of 0.2 eV. Each energy had a search for lower electronic states. rev-vdW-DF2's also tested for a magnet, and the other methods have spin only where it found one. In a bond or a structure the slab's atoms are marked (s) and the layer's (l), and z is from the slab's highest atom under the layer alone. Atoms count as bonded within 1.22 times the sum of their covalent radii plus 0.1 Å, and hollows of different stacking aren't told apart. Wavenumbers are with the slab held still, so by the reduced mass the stretch of a bond to one of its atoms is too low, by up to about half where that atom is much the lighter. The layer is held still too, so the stretch of a heavy atom's bond to one of its light atoms can be several times too low. The layer's copies are spectators, and whatever the equation names is added to them. Every structure has that same count, which stay whole on the slab but are arranged anew, and its energy is taken against the layer alone, as its own search arranged it, which needn't be the lowest way. What is added can squeeze the spectators into the rest of a small cell, which can cost more than on a wide face at this coverage. Only a metal atom that is added, bare or in a complex, may bond to spectators, and not if one of its ligands is their like. Any other bond to one counts as another species, and so as another step. Whether such a layer would form, or last at a process's temperature, isn't tested here.", "the_layer_alone_in_rev-vdW-DF2": {"copies_by_their_bonds": {"O to 2 Si": 12, "O to 2 Si and 1 W": 3, "O to 1 Si and 1 W": 1}, "copies_under_a_slab_atom": 3, "it_rebuilds_the_face": "It moves atoms of the slab by up to about 1.7 Å."}, "known_errors": ["Against 9 binding energies of H, O and small molecules on Ru, Rh and Ir, derived from measurements, the mean absolute error was 0.33 eV (29% of the mean size) in rev-vdW-DF2, 0.49 (43%) in r²SCAN+rVV10, 0.33 (29%) in optB88-vdW and 0.29 (25%) in RPBE. In rev-vdW-DF2, all of them were too strong. RPBE's error is mostly that of NH₃ and two alkanes, which it binds too weakly or not at all. In rev-vdW-DF2, 7 differences between them of over 0.2 eV (0.61 on average) were 25% off, and 100% had the right sign. So rev-vdW-DF2 missed our pass mark (0.2 eV and 25%, with differences under 50% off and 85% right in sign). Trends between faces are barely tested. No measured case had a halogen, a precursor or a large ligand, or was on Mo or a compound.", "That check is of clean faces. Among spectators only two values were checked, water's binding among O on Ru and CO's barrier to burning among O on Rh (with 0.44 of a layer, against the measured 0.5), and the mean absolute error was 0.18 eV (20% of the mean size) in rev-vdW-DF2, 0.33 (37%) in r²SCAN+rVV10, 0.18 (21%) in optB88-vdW and 0.27 (30%) in RPBE. These are too few for a pass.", "A lower arrangement may exist. A fragment that is no step's reactant has seldom had such a start.", "Of 161 random states and tops on covered faces, a search twice as long from another seed found one lower by over 0.1 eV for 29 (18%), by 1.12 eV at most, and only a higher one for 25. It found one for 1 of the 2 that had none.", "In 14 random cases with no spin in the narrower cells, VASP's r²SCAN+rVV10 gave the saddles' heights over their two ends within 0.008 eV of this program's on average (1.0% of their mean size), and 0.04 eV at worst."], "search": "The learned potential PET-MAD relaxed 118 starts, and then 64 changes to the lowest. Some were set aside, as one of the slab's atoms left its site (8 starts). Another learned potential relaxed the lowest again. DFT relaxed 5 of the proposed structures.", "reaction": "I(g) → I*", "its_energy_eV": {"covered": {"rev-vdW-DF2": -2.17, "r²SCAN+rVV10": -2.19, "optB88-vdW": -2.29, "RPBE": -1.49, "range": "0.80 eV, 39% of their mean size (0.12 eV without RPBE)", "signs": "agree"}, "clean": {"rev-vdW-DF2": -2.75, "r²SCAN+rVV10": -2.84, "optB88-vdW": -2.76, "RPBE": -2.35}}, "rise_from_the_clean_face_eV": {"rev-vdW-DF2": 0.58, "r²SCAN+rVV10": 0.65, "optB88-vdW": 0.47, "RPBE": 0.86, "range": "0.39 eV, 61% of their mean size (0.18 eV without RPBE)", "signs": "agree"}, "in_rev-vdW-DF2": {"bonded": "I to 1 Si", "bonded_on_the_clean_face": "I to 1 Si", "bonds_to_the_slab_Å": {"I1–Si(s)": [2.51]}, "bader_charge_e": -0.42, "work_function_eV": {"the_layer_alone": 5.9, "with_it": 6.01}, "to_the_nearest_spectators_Å": ["I1–O(l) 3.29", "I1–O(l) 3.38", "I1–O(l) 3.41"], "structure_Å": "I1 0.00 0.00 2.19; Si(s) -1.38 -0.12 0.10; O(l) -2.94 0.01 0.73; O(l) -1.44 -1.83 -0.26; O(l) 0.92 -2.86 0.59"}, "notes_on_the_results": {"doubts": ["I*, with the layer, moves an atom of the slab by about 1.69 Å, so it doesn't simply lie on the face as that was cut."]}, "run_times": ["a search for a fragment's layers with the learned potential PET-MAD (113 atoms): 4,256 s on 16 vCPUs (AMD EPYC).", "anneals by molecular dynamics, and relaxations with a learned potential, and not DFT (100 atoms): 118 s on one shared H100.", "relaxations with a learned potential, and not DFT, 2 runs (100 to 101 atoms): 2 s each on one shared H100.", "rev-vdW-DF2 relaxation of a slab in our DFT code, 8 runs (100 to 101 atoms): 68 to 360 s each on 16 vCPUs (AMD EPYC, Intel Xeon).", "rev-vdW-DF2 single point on a slab in our DFT code, with a search for lower electronic states, 3 runs (100 to 101 atoms): 46 to 383 s each on 16 vCPUs (AMD EPYC, Intel Xeon).", "a search for a fragment's poses with the learned potential PET-MAD (85 atoms): 53 s on 16 vCPUs (AMD EPYC).", "a search for a fragment's poses among spectators with the learned potential PET-MAD (101 atoms): 809 s on 16 vCPUs (Intel Xeon).", "r²SCAN+rVV10 single point on a slab in our DFT code, with a search for lower electronic states, 2 runs (100 to 101 atoms): 146 to 293 s each on 16 vCPUs (AMD EPYC, Intel Xeon).", "optB88-vdW single point on a slab in our DFT code, with a search for lower electronic states, 2 runs (100 to 101 atoms): 60 to 119 s each on 16 vCPUs (AMD EPYC, Intel Xeon).", "RPBE single point on a slab in our DFT code, with a search for lower electronic states, 2 runs (100 to 101 atoms): 34 to 41 s each on 16 vCPUs (AMD EPYC).", "rev-vdW-DF2 force constants of an adsorbate by finite differences in our DFT code (101 atoms): 79 s on 16 vCPUs (AMD EPYC)."]}